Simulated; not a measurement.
{"formula": "LaOs2B2", "space_group": "Fddd", "property": "surface energy and work function", "of": {"face": "(1 1 1)", "termination": "La, with B at 0.33 Å beneath it as cut"}, "method": {"name": "r²SCAN on a slab", "program": "dft", "known_error": "In our r²SCAN tests, work functions were 0.2 eV too low on average and up to 0.7 (37 faces of 16 crystals), and five elements' mean surface energies within 21% of measurement; compounds' are untested."}, "notes": ["The surface stress is rough: in our test on one face of a metal, it went from 0.8 to 1.9 N/m with the mesh and the thickness.", "The cut breaks 18.5 La–Os (3.05 to 3.57 Å), 12.3 La–B (2.93 to 3.10 Å), 9.2 La–La (3.80 Å), 6.2 Os–B (2.11 Å) and 3.1 Os–Os (2.83 Å) bonds per nm², for the two new faces together.", "The slab is bare and stoichiometric. A learned potential (PET-OMat) chose its cut and starting positions, from which r²SCAN relaxed it. A reconstruction may have been missed, and no other thickness was tried.", "The values leave out spin–orbit coupling."], "structure": {"origin_choice": 2, "cell": {"a": 6.581, "b": 9.183, "c": 10.181}, "sites": [["La", "8a", 0.125, 0.125, 0.125], ["Os", "16g", 0.125, 0.125, 0.4883], ["B", "16f", 0.125, 0.4442, 0.125]], "relaxed_in": "r²SCAN", "starting_structure": "a calculated one from the Materials Project", "slab": {"atoms": 30, "thickness_A": 14.2, "surface_cell": {"a": 5.65, "b": 6.06, "gamma": 108.4}}}, "values": {"surface_energy_J_per_m2": 1.7, "work_function_eV": 2.97, "tensile_surface_stress_averaged_over_directions_N_per_m": 2.1, "outer_atoms_move_out_from_slab_middle_A": {"La": -0.03}}, "ground_state": {"method": "r²SCAN", "program": "dft", "energy_above_hull_meV_per_atom": 0, "magnetic_order": "none"}, "run_times": {"this_property": ["The learned potential PET-OMat, first guess at the structure, which DFT may not use (10 atoms): 6 s on 4 vCPUs (AMD EPYC).", "The learned potential PET-OMat, screening and relaxations of candidate slabs, 3 runs (at most 112 atoms): from 49 s (1 face) to 3.2 min (13 faces) on 16 vCPUs (Intel Xeon), summing to 5.2 min.", "r²SCAN relaxation in a fixed cell, 3 runs (30 atoms, cell with vacuum): from 20 s (36 k-points, 7 steps) to 93 s (42 k-points, 7 steps) on 16 vCPUs, summing to 2.9 min.", "r²SCAN single point, 6 runs: from 11 s (10 atoms, 1,300 k-points) to 1.7 min (30 atoms, 90 k-points, cell with vacuum) on 16 vCPUs, summing to 5.0 min.", "Together these used 3.5 vCPU-hours.", "These runs were for 3 cuts of its faces together."]}}